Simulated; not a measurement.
{"film": "amorphous In–Ga–Zn oxide (In:Ga:Zn = 5:1:6)", "defect": "one added H", "method": "Plane-wave PAW DFT in VASP 6.6.1, with the potentials In_d, Ga_d_GW, Zn, O and H, at 450 eV, in a periodic amorphous cell of about 72 metal atoms, made self-consistent at the one k-point (¼, ¼, ¼). Each run begins with a rough one in PBEsol, which in a charged cell gives a BRMIX warning, as it starts from neutral atoms. Every run is a single point at a structure that r²SCAN relaxed in our DFT code, in a cell that a learned potential had quenched. A defect's structure is a minimum from a search about one site. It needn't be the lowest there, nor its charge the stable one. The cell has one defect for about 100 O, and a uniform background cancels any charge. Its O are matched to the perfect film's by the least movement, which also names any vacant site, and a distance from the defect is from the nearest of that site and its H. The O K edge is the absorption of X-rays by one O's 1s electron, in the dipole approximation, as the mean of three polarisations. The cell is made self-consistent, without spin, with a whole 1s electron or half of one taken from that O and from the cell, in the meta-GGA r²SCAN or LAK. With that density held, the empty levels are found at four special k-points. A line's energy is its level, plus the cost in total energy of the whole hole in the same functional, plus one constant for each method, which puts crystalline ZnO's highest peak at 537.6 eV, the median of seven published spectra, which span 1.1 eV. Lines are Gaussians, 1 eV wide at half height, and there are no vibrations or excitations of a second electron. Everything is for 528 to 548 eV. The edge is where the cross-section first reaches 0.25 Mb, the mean energy is weighted by it, and a peak is a maximum that stands out by 3% of the highest. An initial-state shift is the depth of r²SCAN's 1s level with no hole, less the mean in the perfect cell. For that, the levels of the half of the atoms that lie furthest from the defect are aligned with the perfect cell's. The O is the hydroxyl's, or at a vacancy the one within 4 Å whose level the vacancy changes most, up or down. It's compared with the O at the same site of the perfect film. A film's spectrum would be the mean over all its O. The initial-state shifts aren't corrected for the charged defect's periodic images or background. In, Ga and Zn count as bonded to O within 2.65, 2.35 and 2.5 Å, and to H within 2.45, 2.2 and 2.25, and H to O within 1.3.", "film's_making": "The film is modelled by 7 cubic, periodic and stoichiometric cells of 162 atoms, with no surface and no hydrogen of their own. A learned potential cooled each from a melt, at 10 K/ps from 1,900 to 700 K, at no pressure. 1 more of this film's cells was dropped for beginning to crystallise. r²SCAN relaxed the cells to zero pressure, though a cube keeps a shear stress of about 1 GPa, and aged them: it put a vacancy (neutral, and +2) or a proton at each O, or a hydride beside each metal atom, relaxed, undid that and relaxed again, and kept any form that was over 0.04 eV lower with no O–O or metal–metal bond. A wider search can still find lower ones. A sputtered or ALD film isn't made so, and its structure may differ.", "known_errors": "At three sites in r²SCAN with a whole hole, a 3×3×3 mesh in place of the four k-points changed the cross-section by 1% on average, and moved the edge and peaks by at most 0.1 eV, though a faint peak can come or go. No larger cell was tried, and no second code has repeated a spectrum.", "lab_check": "Six measured peaks of crystalline β-Ga₂O₃, In₂O₃ and Mg(OH)₂ were compared with our nearest ones. On the scale that we had fixed beforehand, from the highest peaks of ZnO and MgO, r²SCAN's with a whole hole were 1.0 eV off on average, or 30% of the peaks' spacing, which misses our bar of 15%. That matched different peaks of MgO, so after seeing the spectra we set the scale here on ZnO alone. On it the miss is 0.5 eV (15%) with a whole hole in either functional, which is no fresh test. Half a hole does as well on the oxides, but gives no separate first peak in the hydroxide. The heights weren't checked, and we found no measured spectrum of a film like these or of a defect.", "series": "O K edges: added H atoms in amorphous In–Ga–Zn oxide (In:Ga:Zn = 5:1:6)", "cell": {"name": "cell 4, site 100", "atoms_with_no_defect": "In30 Ga6 Zn36 O90", "side_Å": 12.75, "film's_density_g/cm³": 6.14}, "charge": "+1", "hydrogen_is": "a hydroxyl", "atoms_within_4_Å_of_the_defect_or_described_below,_by_their_numbers_in_this_cell,_xyz_in_Å": "H 162: 0.00 0.00 0.00; O 86: -0.14 -0.68 0.68; O 159: -1.74 1.15 -0.65; Zn 58: -1.94 0.22 1.11; O 120: 2.33 0.74 0.46; O 95: 0.58 -0.49 -2.37; Zn 56: 2.24 -0.50 -1.03; In 4: 1.28 -0.40 2.20; In 17: -0.04 -2.36 -1.22; Ga 34: 1.56 2.41 0.10; O 135: -0.04 2.91 0.94; O 161: 1.95 -2.33 -0.51; O 126: -2.14 -2.01 -0.92; In 22: -0.50 1.48 -2.66; O 87: 1.27 2.52 -1.76; In 16: -3.11 -0.17 -1.65; O 85: -2.64 -1.48 1.95; O 145: -1.93 1.16 2.82; O 141: 1.46 1.57 2.94; Zn 51: -1.85 -3.02 0.94; In 8: -1.63 3.38 -0.31; O 119: -1.92 0.08 -3.42; O 154: -0.12 -0.93 3.83; O 129: -0.27 -3.93 0.20", "O": "atom 86", "is": "a hydroxyl's O", "neighbours_(and_how_many_O_each_metal_has)": "Zn at 2.05 Å (4 O), In at 2.10 Å (6 O), In at 2.54 Å (6 O); H at 0.971 Å", "from_the_defect_Å": 0.97, "in_the_perfect_film": "Zn at 1.93 Å (4 O), In at 2.03 Å (6 O), In at 2.25 Å (6 O)", "moved_from_there_Å": 0.32, "initial-state_shift_in_r²SCAN_eV": 1.04, "of_which_the_change_from_the_perfect_film_eV": 1.71, "absorption_in_the_perfect_film": {"cross-section_in_Mb_at_every_0.5_eV_from_528_eV": {"r²SCAN, whole hole": "0.00 0.00 0.00 0.01 0.03 0.09 0.21 0.38 0.55 0.71 0.81 0.84 0.90 0.87 0.63 0.44 0.41 0.49 0.61 0.72 0.77 0.76 0.72 0.72 0.70 0.61 0.54 0.49 0.40 0.30 0.25 0.24 0.26 0.28 0.31 0.36 0.37 0.36 0.36 0.35 0.35", "r²SCAN, half a hole": "0.00 0.00 0.01 0.03 0.06 0.12 0.22 0.36 0.55 0.78 0.94 0.99 1.02 0.92 0.67 0.53 0.54 0.62 0.69 0.78 0.85 0.85 0.87 0.94 0.89 0.81 0.74 0.63 0.47 0.36 0.32 0.32 0.32 0.34 0.40 0.41 0.39 0.39 0.38 0.39 0.40", "LAK, whole hole": "0.00 0.00 0.00 0.01 0.04 0.11 0.23 0.39 0.54 0.69 0.79 0.83 0.89 0.85 0.60 0.42 0.41 0.48 0.59 0.68 0.74 0.73 0.69 0.70 0.68 0.58 0.51 0.47 0.39 0.30 0.25 0.24 0.26 0.27 0.31 0.36 0.37 0.35 0.35 0.34 0.35"}, "peaks_in_eV_(and_Mb)": {"r²SCAN, whole hole": "534.2 (0.91), 538.1 (0.77)", "r²SCAN, half a hole": "534.0 (1.02), 539.5 (0.94)", "LAK, whole hole": "534.1 (0.90), 538.2 (0.74)"}, "edge_eV": {"r²SCAN, whole hole": 531.11, "r²SCAN, half a hole": 531.12, "LAK, whole hole": 531.06}, "mean_energy_eV": {"r²SCAN, whole hole": 538.25, "r²SCAN, half a hole": 538.35, "LAK, whole hole": 538.22}}, "absorption_with_the_defect": {"cross-section_in_Mb_at_every_0.5_eV_from_528_eV": {"r²SCAN, whole hole": "0.00 0.00 0.00 0.00 0.00 0.00 0.00 0.00 0.02 0.06 0.15 0.30 0.54 0.90 1.40 1.54 1.08 0.79 0.81 0.74 0.65 0.65 0.73 0.84 0.95 0.93 0.79 0.64 0.55 0.51 0.46 0.41 0.36 0.30 0.23 0.20 0.21 0.24 0.29 0.35 0.42", "r²SCAN, half a hole": "0.00 0.00 0.00 0.00 0.00 0.00 0.00 0.01 0.03 0.06 0.13 0.24 0.40 0.63 0.91 1.10 1.09 0.99 0.89 0.79 0.78 0.81 0.85 0.97 1.09 1.12 1.06 0.92 0.84 0.76 0.66 0.58 0.48 0.35 0.27 0.26 0.27 0.30 0.36 0.43 0.46", "LAK, whole hole": "0.00 0.00 0.00 0.00 0.00 0.00 0.00 0.00 0.02 0.06 0.15 0.28 0.50 0.88 1.41 1.60 1.12 0.77 0.79 0.76 0.65 0.63 0.68 0.76 0.87 0.90 0.79 0.65 0.54 0.50 0.46 0.41 0.36 0.31 0.25 0.20 0.20 0.23 0.27 0.32 0.39"}, "peaks_in_eV_(and_Mb)": {"r²SCAN, whole hole": "535.3 (1.57), 540.2 (0.96)", "r²SCAN, half a hole": "535.7 (1.12), 540.4 (1.12)", "LAK, whole hole": "535.4 (1.63), 540.3 (0.91)"}, "edge_eV": {"r²SCAN, whole hole": 533.37, "r²SCAN, half a hole": 533.53, "LAK, whole hole": 533.41}, "mean_energy_eV": {"r²SCAN, whole hole": 539.01, "r²SCAN, half a hole": 539.66, "LAK, whole hole": 538.97}}, "change_from_the_perfect_film_eV": {"edge": {"r²SCAN, whole hole": 2.26, "r²SCAN, half a hole": 2.41, "LAK, whole hole": 2.35}, "mean energy": {"r²SCAN, whole hole": 0.76, "r²SCAN, half a hole": 1.31, "LAK, whole hole": 0.75}}, "run_times": ["r²SCAN ground state, with core levels and field gradients, in VASP, 2 runs (162 to 163 atoms): 548 to 558 s each on 16 vCPUs (AMD EPYC, Intel Xeon).", "r²SCAN single point with a core hole, and its absorption at that density, in VASP, 2 runs (162 to 163 atoms): 1,621 to 2,641 s each on 16 vCPUs (AMD EPYC, Intel Xeon).", "r²SCAN single point with half a core hole, and its absorption at that density, in VASP, 2 runs (162 to 163 atoms): 1,501 to 3,339 s each on 16 vCPUs (Intel Xeon).", "LAK single point with a core hole, and its absorption at that density, in VASP, 2 runs (162 to 163 atoms): 1,895 to 2,398 s each on 16 vCPUs (AMD EPYC, Intel Xeon).", "LAK ground state, with core levels and field gradients, in VASP, 2 runs (162 to 163 atoms): 572 to 676 s each on 16 vCPUs (Intel Xeon)."]}